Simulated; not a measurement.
{"series": "interstitial H beside site 174 in a stack of nitrided SiO₂ on Si(110), and in stacks of the same bonding, by the channel's share of Ge", "what_changes": "the channel's share of Ge", "about": "These values are gathered from the members' own records, and the series may have further members that aren't given here. A pair of members is compared in the methods that have both. The methods disagree on it if two put it in opposite orders, each by more than any stated margin, and it's otherwise too close to tell if one is within that margin. Signs are counted likewise. A percentage is null where the mean size is within the margin. Agreement between methods doesn't show that they're right.", "quantities": [{"quantity": "the formation energy of charge −1, in eV, with atoms exchanged with their elements and the Fermi level at the valence edge that each member names", "methods_and_checks": ["Plane-wave PAW DFT, with waves that fade out about a cutoff of 510 eV and end at 561, the one k-point (¼, ¼, ¼) and 0.01 eV of Gaussian smearing. The meta-GGA r²SCAN and the screened hybrid HSE06 each relaxed all the atoms, at a fixed lattice. Each cell is a periodic stack of 200 to 350 atoms or so, and a charge's images are corrected for in a model of layered dielectrics. Each charge has the lowest form that a search found near that site with the charge kept at the defect. Where a level lies outside the stack's gap, one of its charges is only metastable, and may lie several eV over a form that gives its carrier to the bands. A layer's band edges are calculated apart, in the same functional on a k-mesh, and lined up by the potential at its inner atoms. They are the bulk material's, and lack a thin layer's confinement, though a monolayer's are those of the lone sheet. A crystal's have r²SCAN's shift from spin–orbit coupling, which nothing else has, and a glass's lie in the tails of its bands. Against 10 measured levels of dangling bonds at Si and SiC under SiO₂, HSE06 was 0.58 eV off on average (28% of the gap). That failed our check, as it did no better between like cases than predicting no change. On Si its +1/0 levels were on average 0.31 eV too low (28%), and its 0/−1 levels 0.13 eV too high (12%). On SiC those of a C adatom over a second-layer C, which may not be the measured centre, were 2.01 eV too high (62%). Against 46 measured levels of main-group defects in bulk crystals, placed in the middle of such stacks' channels, HSE06 gave a value for 43, and was 0.13 eV off on average (7% of the gap). That missed our marks, but beat predicting no change between like cases. Against 24 measured levels of transition metals placed likewise, HSE06 was 0.18 eV off on average (13% of the gap). That passed our check. Against 9 measured levels in insulators, which are less surely assigned, HSE06 gave a value for 7, and was 0.54 eV off on average (8% of the insulator's calculated gap), mostly too low. That missed our marks, but beat predicting no change between like cases. Against 36 measured valence offsets at insulators, HSE06 was 0.73 eV off on average (36% of their size), mostly too low. That missed our marks, but beat predicting no change between like cases. HSE06's isotropic hyperfine couplings were a median of 22% from 9 measured ones. That missed our marks, but beat predicting no change between like cases."], "members": [{"member": "0%: interstitial H, 3.7 Å into the amorphous SiO₂ from interface 2, Si(110) under nitrided SiO₂ (started beside O174), from the valence edge of Si", "HSE06": 2.14, "HISS": 2.41, "r²SCAN": 1.77}, {"member": "25%: interstitial H, 3.7 Å into the amorphous SiO₂ from interface 2, strained Si₀.₇₅Ge₀.₂₅(110) under nitrided SiO₂ (started beside O174), from the valence edge of Si₀.₇₅Ge₀.₂₅", "HSE06": 1.86, "HISS": 2.12, "r²SCAN": 1.52}], "agreement": {"margin": 0.05, "all methods": {"on_each_member's_sign": {"agree": 2, "disagree": 0}, "on_each_pair's_order": {"agree": 1, "disagree": 0}}, "HISS against HSE06": {"on_each_member's_sign": {"agree": 2, "disagree": 0}, "on_each_pair's_order": {"agree": 1, "disagree": 0}, "mean_difference": 0.265, "mean_absolute_difference_as_percent_of_the_mean_size": 13.2, "mean_absolute_difference_in_changes_between_members_as_percent_of_their_mean_size": 3.6}, "r²SCAN against HSE06": {"on_each_member's_sign": {"agree": 2, "disagree": 0}, "on_each_pair's_order": {"agree": 1, "disagree": 0}, "mean_difference": -0.355, "mean_absolute_difference_as_percent_of_the_mean_size": 17.8, "mean_absolute_difference_in_changes_between_members_as_percent_of_their_mean_size": 10.7}}}, {"quantity": "the formation energy of charge 0, in eV, with atoms exchanged with their elements", "methods_and_checks": ["Plane-wave PAW DFT, with waves that fade out about a cutoff of 510 eV and end at 561, the one k-point (¼, ¼, ¼) and 0.01 eV of Gaussian smearing. The meta-GGA r²SCAN and the screened hybrid HSE06 each relaxed all the atoms, at a fixed lattice. Each cell is a periodic stack of 200 to 350 atoms or so, and a charge's images are corrected for in a model of layered dielectrics. Each charge has the lowest form that a search found near that site with the charge kept at the defect. Where a level lies outside the stack's gap, one of its charges is only metastable, and may lie several eV over a form that gives its carrier to the bands. A layer's band edges are calculated apart, in the same functional on a k-mesh, and lined up by the potential at its inner atoms. They are the bulk material's, and lack a thin layer's confinement, though a monolayer's are those of the lone sheet. A crystal's have r²SCAN's shift from spin–orbit coupling, which nothing else has, and a glass's lie in the tails of its bands. Against 10 measured levels of dangling bonds at Si and SiC under SiO₂, HSE06 was 0.58 eV off on average (28% of the gap). That failed our check, as it did no better between like cases than predicting no change. On Si its +1/0 levels were on average 0.31 eV too low (28%), and its 0/−1 levels 0.13 eV too high (12%). On SiC those of a C adatom over a second-layer C, which may not be the measured centre, were 2.01 eV too high (62%). Against 46 measured levels of main-group defects in bulk crystals, placed in the middle of such stacks' channels, HSE06 gave a value for 43, and was 0.13 eV off on average (7% of the gap). That missed our marks, but beat predicting no change between like cases. Against 24 measured levels of transition metals placed likewise, HSE06 was 0.18 eV off on average (13% of the gap). That passed our check. Against 9 measured levels in insulators, which are less surely assigned, HSE06 gave a value for 7, and was 0.54 eV off on average (8% of the insulator's calculated gap), mostly too low. That missed our marks, but beat predicting no change between like cases. Against 36 measured valence offsets at insulators, HSE06 was 0.73 eV off on average (36% of their size), mostly too low. That missed our marks, but beat predicting no change between like cases. HSE06's isotropic hyperfine couplings were a median of 22% from 9 measured ones. That missed our marks, but beat predicting no change between like cases."], "members": [{"member": "0%: interstitial H, 5.1 Å into the amorphous SiO₂ from interface 2, Si(110) under nitrided SiO₂ (started beside O174), from the valence edge of Si", "HSE06": 2.3, "HISS": 2.29, "r²SCAN": 2.26}, {"member": "25%: interstitial H, 5.1 Å into the amorphous SiO₂ from interface 2, strained Si₀.₇₅Ge₀.₂₅(110) under nitrided SiO₂ (started beside O174), from the valence edge of Si₀.₇₅Ge₀.₂₅", "HSE06": 2.3, "HISS": 2.29, "r²SCAN": 2.26}], "agreement": {"margin": 0.05, "all methods": {"on_each_member's_sign": {"agree": 2, "disagree": 0}, "on_each_pair's_order": {"agree": 0, "disagree": 0, "too_close_to_tell": 1}}, "HISS against HSE06": {"on_each_member's_sign": {"agree": 2, "disagree": 0}, "on_each_pair's_order": {"agree": 0, "disagree": 0, "too_close_to_tell": 1}, "mean_difference": -0.01, "mean_absolute_difference_as_percent_of_the_mean_size": 0.4, "mean_absolute_difference_in_changes_between_members_as_percent_of_their_mean_size": null}, "r²SCAN against HSE06": {"on_each_member's_sign": {"agree": 2, "disagree": 0}, "on_each_pair's_order": {"agree": 0, "disagree": 0, "too_close_to_tell": 1}, "mean_difference": -0.04, "mean_absolute_difference_as_percent_of_the_mean_size": 1.7, "mean_absolute_difference_in_changes_between_members_as_percent_of_their_mean_size": null}}}, {"quantity": "the formation energy of charge +1, in eV, with atoms exchanged with their elements and the Fermi level at the valence edge that each member names", "methods_and_checks": ["Plane-wave PAW DFT, with waves that fade out about a cutoff of 510 eV and end at 561, the one k-point (¼, ¼, ¼) and 0.01 eV of Gaussian smearing. The meta-GGA r²SCAN and the screened hybrid HSE06 each relaxed all the atoms, at a fixed lattice. Each cell is a periodic stack of 200 to 350 atoms or so, and a charge's images are corrected for in a model of layered dielectrics. Each charge has the lowest form that a search found near that site with the charge kept at the defect. Where a level lies outside the stack's gap, one of its charges is only metastable, and may lie several eV over a form that gives its carrier to the bands. A layer's band edges are calculated apart, in the same functional on a k-mesh, and lined up by the potential at its inner atoms. They are the bulk material's, and lack a thin layer's confinement, though a monolayer's are those of the lone sheet. A crystal's have r²SCAN's shift from spin–orbit coupling, which nothing else has, and a glass's lie in the tails of its bands. Against 10 measured levels of dangling bonds at Si and SiC under SiO₂, HSE06 was 0.58 eV off on average (28% of the gap). That failed our check, as it did no better between like cases than predicting no change. On Si its +1/0 levels were on average 0.31 eV too low (28%), and its 0/−1 levels 0.13 eV too high (12%). On SiC those of a C adatom over a second-layer C, which may not be the measured centre, were 2.01 eV too high (62%). Against 46 measured levels of main-group defects in bulk crystals, placed in the middle of such stacks' channels, HSE06 gave a value for 43, and was 0.13 eV off on average (7% of the gap). That missed our marks, but beat predicting no change between like cases. Against 24 measured levels of transition metals placed likewise, HSE06 was 0.18 eV off on average (13% of the gap). That passed our check. Against 9 measured levels in insulators, which are less surely assigned, HSE06 gave a value for 7, and was 0.54 eV off on average (8% of the insulator's calculated gap), mostly too low. That missed our marks, but beat predicting no change between like cases. Against 36 measured valence offsets at insulators, HSE06 was 0.73 eV off on average (36% of their size), mostly too low. That missed our marks, but beat predicting no change between like cases. HSE06's isotropic hyperfine couplings were a median of 22% from 9 measured ones. That missed our marks, but beat predicting no change between like cases."], "members": [{"member": "0%: interstitial H, 5.8 Å into the amorphous SiO₂ from interface 1, Si(110) under nitrided SiO₂ (started beside O174), from the valence edge of Si", "HSE06": 0.57, "HISS": 0.4, "r²SCAN": 0.92}, {"member": "25%: interstitial H, 5.8 Å into the amorphous SiO₂ from interface 1, strained Si₀.₇₅Ge₀.₂₅(110) under nitrided SiO₂ (started beside O174), from the valence edge of Si₀.₇₅Ge₀.₂₅", "HSE06": 0.83, "HISS": 0.68, "r²SCAN": 1.15}], "agreement": {"margin": 0.05, "all methods": {"on_each_member's_sign": {"agree": 2, "disagree": 0}, "on_each_pair's_order": {"agree": 1, "disagree": 0}}, "HISS against HSE06": {"on_each_member's_sign": {"agree": 2, "disagree": 0}, "on_each_pair's_order": {"agree": 1, "disagree": 0}, "mean_difference": -0.16, "mean_absolute_difference_as_percent_of_the_mean_size": 22.9, "mean_absolute_difference_in_changes_between_members_as_percent_of_their_mean_size": 7.7}, "r²SCAN against HSE06": {"on_each_member's_sign": {"agree": 2, "disagree": 0}, "on_each_pair's_order": {"agree": 1, "disagree": 0}, "mean_difference": 0.335, "mean_absolute_difference_as_percent_of_the_mean_size": 47.9, "mean_absolute_difference_in_changes_between_members_as_percent_of_their_mean_size": 11.5}}}, {"quantity": "the level +1/0, in eV over the valence edge that each member names", "methods_and_checks": ["Plane-wave PAW DFT, with waves that fade out about a cutoff of 510 eV and end at 561, the one k-point (¼, ¼, ¼) and 0.01 eV of Gaussian smearing. The meta-GGA r²SCAN and the screened hybrid HSE06 each relaxed all the atoms, at a fixed lattice. Each cell is a periodic stack of 200 to 350 atoms or so, and a charge's images are corrected for in a model of layered dielectrics. Each charge has the lowest form that a search found near that site with the charge kept at the defect. Where a level lies outside the stack's gap, one of its charges is only metastable, and may lie several eV over a form that gives its carrier to the bands. A layer's band edges are calculated apart, in the same functional on a k-mesh, and lined up by the potential at its inner atoms. They are the bulk material's, and lack a thin layer's confinement, though a monolayer's are those of the lone sheet. A crystal's have r²SCAN's shift from spin–orbit coupling, which nothing else has, and a glass's lie in the tails of its bands. Against 10 measured levels of dangling bonds at Si and SiC under SiO₂, HSE06 was 0.58 eV off on average (28% of the gap). That failed our check, as it did no better between like cases than predicting no change. On Si its +1/0 levels were on average 0.31 eV too low (28%), and its 0/−1 levels 0.13 eV too high (12%). On SiC those of a C adatom over a second-layer C, which may not be the measured centre, were 2.01 eV too high (62%). Against 46 measured levels of main-group defects in bulk crystals, placed in the middle of such stacks' channels, HSE06 gave a value for 43, and was 0.13 eV off on average (7% of the gap). That missed our marks, but beat predicting no change between like cases. Against 24 measured levels of transition metals placed likewise, HSE06 was 0.18 eV off on average (13% of the gap). That passed our check. Against 9 measured levels in insulators, which are less surely assigned, HSE06 gave a value for 7, and was 0.54 eV off on average (8% of the insulator's calculated gap), mostly too low. That missed our marks, but beat predicting no change between like cases. Against 36 measured valence offsets at insulators, HSE06 was 0.73 eV off on average (36% of their size), mostly too low. That missed our marks, but beat predicting no change between like cases. HSE06's isotropic hyperfine couplings were a median of 22% from 9 measured ones. That missed our marks, but beat predicting no change between like cases."], "members": [{"member": "0%: interstitial H, in charge +1, 5.8 Å into the amorphous SiO₂ from interface 1, Si(110) under nitrided SiO₂; in charge 0, 5.1 Å into the amorphous SiO₂ from interface 2, Si(110) under nitrided SiO₂ (started beside O174), from the valence edge of Si", "note": "In HSE06 these two charges are never the lowest together.", "HSE06": 1.73, "HISS": 1.89, "TASK": 1.17, "r²SCAN": 1.34}, {"member": "25%: interstitial H, in charge +1, 5.8 Å into the amorphous SiO₂ from interface 1, strained Si₀.₇₅Ge₀.₂₅(110) under nitrided SiO₂; in charge 0, 5.1 Å into the amorphous SiO₂ from interface 2, strained Si₀.₇₅Ge₀.₂₅(110) under nitrided SiO₂ (started beside O174), from the valence edge of Si₀.₇₅Ge₀.₂₅", "note": "In HSE06 these two charges are never the lowest together.", "HSE06": 1.47, "HISS": 1.61, "TASK": 0.92, "r²SCAN": 1.1}], "agreement": {"margin": 0.05, "HISS against HSE06": {"on_each_member's_sign": {"agree": 2, "disagree": 0}, "on_each_pair's_order": {"agree": 1, "disagree": 0}, "mean_difference": 0.15, "mean_absolute_difference_as_percent_of_the_mean_size": 9.4, "mean_absolute_difference_in_changes_between_members_as_percent_of_their_mean_size": 7.7}, "TASK against HSE06": {"on_each_member's_sign": {"agree": 2, "disagree": 0}, "on_each_pair's_order": {"agree": 1, "disagree": 0}, "mean_difference": -0.555, "mean_absolute_difference_as_percent_of_the_mean_size": 34.7, "mean_absolute_difference_in_changes_between_members_as_percent_of_their_mean_size": 3.8}, "r²SCAN against HSE06": {"on_each_member's_sign": {"agree": 2, "disagree": 0}, "on_each_pair's_order": {"agree": 1, "disagree": 0}, "mean_difference": -0.38, "mean_absolute_difference_as_percent_of_the_mean_size": 23.7, "mean_absolute_difference_in_changes_between_members_as_percent_of_their_mean_size": 7.7}}}, {"quantity": "the level +1/−1, in eV over the valence edge that each member names", "methods_and_checks": ["Plane-wave PAW DFT, with waves that fade out about a cutoff of 510 eV and end at 561, the one k-point (¼, ¼, ¼) and 0.01 eV of Gaussian smearing. The meta-GGA r²SCAN and the screened hybrid HSE06 each relaxed all the atoms, at a fixed lattice. Each cell is a periodic stack of 200 to 350 atoms or so, and a charge's images are corrected for in a model of layered dielectrics. Each charge has the lowest form that a search found near that site with the charge kept at the defect. Where a level lies outside the stack's gap, one of its charges is only metastable, and may lie several eV over a form that gives its carrier to the bands. A layer's band edges are calculated apart, in the same functional on a k-mesh, and lined up by the potential at its inner atoms. They are the bulk material's, and lack a thin layer's confinement, though a monolayer's are those of the lone sheet. A crystal's have r²SCAN's shift from spin–orbit coupling, which nothing else has, and a glass's lie in the tails of its bands. Against 10 measured levels of dangling bonds at Si and SiC under SiO₂, HSE06 was 0.58 eV off on average (28% of the gap). That failed our check, as it did no better between like cases than predicting no change. On Si its +1/0 levels were on average 0.31 eV too low (28%), and its 0/−1 levels 0.13 eV too high (12%). On SiC those of a C adatom over a second-layer C, which may not be the measured centre, were 2.01 eV too high (62%). Against 46 measured levels of main-group defects in bulk crystals, placed in the middle of such stacks' channels, HSE06 gave a value for 43, and was 0.13 eV off on average (7% of the gap). That missed our marks, but beat predicting no change between like cases. Against 24 measured levels of transition metals placed likewise, HSE06 was 0.18 eV off on average (13% of the gap). That passed our check. Against 9 measured levels in insulators, which are less surely assigned, HSE06 gave a value for 7, and was 0.54 eV off on average (8% of the insulator's calculated gap), mostly too low. That missed our marks, but beat predicting no change between like cases. Against 36 measured valence offsets at insulators, HSE06 was 0.73 eV off on average (36% of their size), mostly too low. That missed our marks, but beat predicting no change between like cases. HSE06's isotropic hyperfine couplings were a median of 22% from 9 measured ones. That missed our marks, but beat predicting no change between like cases."], "members": [{"member": "0%: interstitial H, in charge +1, 5.8 Å into the amorphous SiO₂ from interface 1, Si(110) under nitrided SiO₂; in charge −1, 3.7 Å into the amorphous SiO₂ from interface 2, Si(110) under nitrided SiO₂ (started beside O174), from the valence edge of Si", "HSE06": 0.78, "HISS": 1.01, "TASK": 0.33, "r²SCAN": 0.43}, {"member": "25%: interstitial H, in charge +1, 5.8 Å into the amorphous SiO₂ from interface 1, strained Si₀.₇₅Ge₀.₂₅(110) under nitrided SiO₂; in charge −1, 3.7 Å into the amorphous SiO₂ from interface 2, strained Si₀.₇₅Ge₀.₂₅(110) under nitrided SiO₂ (started beside O174), from the valence edge of Si₀.₇₅Ge₀.₂₅", "HSE06": 0.51, "HISS": 0.72, "TASK": 0.08, "r²SCAN": 0.18}], "agreement": {"margin": 0.05, "HISS against HSE06": {"on_each_member's_sign": {"agree": 2, "disagree": 0}, "on_each_pair's_order": {"agree": 1, "disagree": 0}, "mean_difference": 0.22, "mean_absolute_difference_as_percent_of_the_mean_size": 34.1, "mean_absolute_difference_in_changes_between_members_as_percent_of_their_mean_size": 7.4}, "TASK against HSE06": {"on_each_member's_sign": {"agree": 2, "disagree": 0}, "on_each_pair's_order": {"agree": 1, "disagree": 0}, "mean_difference": -0.44, "mean_absolute_difference_as_percent_of_the_mean_size": 68.2, "mean_absolute_difference_in_changes_between_members_as_percent_of_their_mean_size": 7.4}, "r²SCAN against HSE06": {"on_each_member's_sign": {"agree": 2, "disagree": 0}, "on_each_pair's_order": {"agree": 1, "disagree": 0}, "mean_difference": -0.34, "mean_absolute_difference_as_percent_of_the_mean_size": 52.7, "mean_absolute_difference_in_changes_between_members_as_percent_of_their_mean_size": 7.4}}}, {"quantity": "the level 0/−1, in eV over the valence edge that each member names", "methods_and_checks": ["Plane-wave PAW DFT, with waves that fade out about a cutoff of 510 eV and end at 561, the one k-point (¼, ¼, ¼) and 0.01 eV of Gaussian smearing. The meta-GGA r²SCAN and the screened hybrid HSE06 each relaxed all the atoms, at a fixed lattice. Each cell is a periodic stack of 200 to 350 atoms or so, and a charge's images are corrected for in a model of layered dielectrics. Each charge has the lowest form that a search found near that site with the charge kept at the defect. Where a level lies outside the stack's gap, one of its charges is only metastable, and may lie several eV over a form that gives its carrier to the bands. A layer's band edges are calculated apart, in the same functional on a k-mesh, and lined up by the potential at its inner atoms. They are the bulk material's, and lack a thin layer's confinement, though a monolayer's are those of the lone sheet. A crystal's have r²SCAN's shift from spin–orbit coupling, which nothing else has, and a glass's lie in the tails of its bands. Against 10 measured levels of dangling bonds at Si and SiC under SiO₂, HSE06 was 0.58 eV off on average (28% of the gap). That failed our check, as it did no better between like cases than predicting no change. On Si its +1/0 levels were on average 0.31 eV too low (28%), and its 0/−1 levels 0.13 eV too high (12%). On SiC those of a C adatom over a second-layer C, which may not be the measured centre, were 2.01 eV too high (62%). Against 46 measured levels of main-group defects in bulk crystals, placed in the middle of such stacks' channels, HSE06 gave a value for 43, and was 0.13 eV off on average (7% of the gap). That missed our marks, but beat predicting no change between like cases. Against 24 measured levels of transition metals placed likewise, HSE06 was 0.18 eV off on average (13% of the gap). That passed our check. Against 9 measured levels in insulators, which are less surely assigned, HSE06 gave a value for 7, and was 0.54 eV off on average (8% of the insulator's calculated gap), mostly too low. That missed our marks, but beat predicting no change between like cases. Against 36 measured valence offsets at insulators, HSE06 was 0.73 eV off on average (36% of their size), mostly too low. That missed our marks, but beat predicting no change between like cases. HSE06's isotropic hyperfine couplings were a median of 22% from 9 measured ones. That missed our marks, but beat predicting no change between like cases."], "members": [{"member": "0%: interstitial H, in charge 0, 5.1 Å into the amorphous SiO₂ from interface 2, Si(110) under nitrided SiO₂; in charge −1, 3.7 Å into the amorphous SiO₂ from interface 2, Si(110) under nitrided SiO₂ (started beside O174), from the valence edge of Si", "note": "In HSE06 these two charges are never the lowest together.", "HSE06": -0.17, "HISS": 0.12, "TASK": -0.5, "r²SCAN": -0.49}, {"member": "25%: interstitial H, in charge 0, 5.1 Å into the amorphous SiO₂ from interface 2, strained Si₀.₇₅Ge₀.₂₅(110) under nitrided SiO₂; in charge −1, 3.7 Å into the amorphous SiO₂ from interface 2, strained Si₀.₇₅Ge₀.₂₅(110) under nitrided SiO₂ (started beside O174), from the valence edge of Si₀.₇₅Ge₀.₂₅", "note": "In HSE06 these two charges are never the lowest together.", "HSE06": -0.44, "HISS": -0.17, "TASK": -0.76, "r²SCAN": -0.74}], "agreement": {"margin": 0.05, "HISS against HSE06": {"on_each_member's_sign": {"agree": 1, "disagree": 1}, "on_each_pair's_order": {"agree": 1, "disagree": 0}, "mean_difference": 0.28, "mean_absolute_difference_as_percent_of_the_mean_size": 91.8, "mean_absolute_difference_in_changes_between_members_as_percent_of_their_mean_size": 7.4}, "TASK against HSE06": {"on_each_member's_sign": {"agree": 2, "disagree": 0}, "on_each_pair's_order": {"agree": 1, "disagree": 0}, "mean_difference": -0.325, "mean_absolute_difference_as_percent_of_the_mean_size": 106.6, "mean_absolute_difference_in_changes_between_members_as_percent_of_their_mean_size": 3.7}, "r²SCAN against HSE06": {"on_each_member's_sign": {"agree": 2, "disagree": 0}, "on_each_pair's_order": {"agree": 1, "disagree": 0}, "mean_difference": -0.31, "mean_absolute_difference_as_percent_of_the_mean_size": 101.6, "mean_absolute_difference_in_changes_between_members_as_percent_of_their_mean_size": 7.4}}}]}